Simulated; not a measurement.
{"formula": "Pd2Pt9Ag", "space_group": "P4/mmm", "property": "magnetic moments under pressure", "method": {"name": "r²SCAN, from cells of slightly less and more volume with the shape and atoms relaxed, at 0 K", "program": "dft", "known_error": "In our tests of r²SCAN on three strongly magnetic metals, the net moment's fall with pressure was within 12% of the measured one in two of them, but three times too small in YFe₂, and in 29 crystals whose d ln m/d ln V was 1 or more, another meta-GGA found no magnetic order in half, and typically differed by a factor of two in the rest."}, "notes": ["The values leave out spin–orbit coupling."], "caution": "The crystal's structure or ground state is in some doubt; see the notes after the results.", "structure": {"cell": {"a": 3.936, "c": 11.862}, "sites": [["Pd", "2g", 0, 0, 0.3354], ["Pt", "1c", 0.5, 0.5, 0], ["Pt", "2e", 0, 0.5, 0.5], ["Pt", "2h", 0.5, 0.5, 0.3339], ["Pt", "4i", 0, 0.5, 0.1691], ["Ag", "1a", 0, 0, 0]], "relaxed_in": "r²SCAN", "starting_structure": "a calculated one from the Alexandria database"}, "values": {"log_moment_slope_with_log_volume": 9.82, "hydrostatic_bulk_modulus_GPa": 240}, "ground_state": {"method": "r²SCAN", "program": "dft", "energy_above_hull_meV_per_atom": 17, "magnetic_order": "ferromagnetic", "kind_of_order_is_decided_in_this_method": false}, "notes_on_the_results": {"notes": ["With 2% less and more volume (steps of 0.02 in ln V), and the shape and atoms relaxed, in the same magnetic order, the pressure changes by +5.06 and −4.52 GPa, which is a bulk modulus of 240 GPa. Each 1% of volume changes a by 0.34% and c by 0.32%.", "The integral of the spin density's size, which is 0.13 μB per atom, changes by −19.22% when squeezed and by +20.05% when stretched, so d ln m/d ln V is 9.82. The net moment changes by −0.273 and +0.285 μB per formula unit.", "The remaining notes are on the crystal's structure and ground state.", "The magnetic order is undecided, since the lowest states are too close to rank with confidence. DFT often gives a metal weak moments that the real one lacks, so this one's may not be real.", "The moments vanish in a run with spin–orbit coupling, so the magnetic order that is given may exist only without it."]}, "run_times": {"this_property": ["r²SCAN relaxation in a fixed cell, 7 runs (12 atoms, 486 k-points, spin-polarised): from 25 s (1 step) to 53 s (3 steps) on 16 vCPUs (Intel Xeon), summing to 4.7 min."]}}